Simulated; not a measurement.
{"material": "amorphous Dy₂Zr₂O₇ on monolayer MoS₂", "family": "amorphous insulators on monolayer channels", "design": {"channel": "MoS2", "host": "Zr", "guest": "Dy", "share": 0.5, "nitrogen": 0}, "what": "one periodic stack of partly crystallised Dy₂Zr₂O₇ and monolayer MoS₂, with two interfaces", "formula": "Dy20Mo12Zr20H8O74S24", "method": "A stack is periodic, with one perfect trigonal prismatic sheet of 12 formula units between the two faces of a film of the insulator. The film was melted and quenched alone by the learned potential PET-MAD, with every mass set to 25 u, and four hydrogens on each face, which extra anions balance (two H₂O in an oxide). Restraints kept it within 21 Å, the anions apart, and each hydrogen on an anion near its face. That potential, with D3's dispersion, laid the sheet on the film and set the stack's height. Then r²SCAN+rVV10 relaxed its atoms for up to about eight steps at Γ, and r²SCAN at one other k-point lined up the sheet and the film's middle by the potentials at their atoms. The insulator's edges are medians over 6 cells of the glass alone, which PET-MAD quenched and r²SCAN relaxed. They are from PBE0 with 1/ε∞ of exact exchange, in one snapshot of PET-MAD's zero-point and 300 K vibrations. The sheet is cut from the 2H crystal, as r²SCAN+rVV10 relaxes that. Its edges are the free sheet's in HSE06, each moved as spin–orbit coupling moves r²SCAN's. The code is our DFT code, but for the crystal, the spin–orbit shifts and the glass's ε∞, which are VASP's.", "check_against_measurements": {"summary": "This method failed its check, against 20 barriers for holes by photoemission on MoS₂ and WS₂ of one or more layers. A change of insulator was 1.31 eV off (root mean square), where 0.5 was allowed and predicting no change gives 1.28. The values were 1.0 eV off, and the worst, one each of TiO₂ and ZnO, 2.5 eV. Three changes of channel on silica were 0.95 eV off, against 0.57. Six conduction edges by internal photoemission were from 0.4 eV too low to 1.4 eV too high. These figures are from before hydrogen was tethered to the anions in the melt. The channel's gap, which the barrier for electrons subtracts, is unchecked, as are the density, the permittivity and the bonds.", "properties": {}}, "known_limit": "Where our DFT code holds a lanthanide's 4f shell in the core, it uses pslibrary's PAW files with an added f projector. That projector was set by agreement with VASP, so a repeat in VASP isn't wholly independent.", "caveats": ["The barriers rest on the dipoles of the film's faces, which the potential and the assumed amount of hydrogen set, and the standard errors leave that out. The potential feels no long-range field, and nothing keeps a film unpolarised. So a stack's barriers are for the film's middle, between faces whose own can differ by 2 eV. An insulator that is grown on a sheet may meet it quite differently, and its screening of the sheet's gap isn't included.", "A stack has a gap if r²SCAN gives it over 0.3 eV at its one k-point. The others are averaged in, and the mean is unsound if they are the majority.", "The learned potential treated Dy as Y. DFT has Dy with its 4f shell in the core, so the edges leave out any 4f levels.", "By our own rule, a cell is partly crystallised if its cations' strongest Bragg peak is over half a perfect crystal's. Glassy ones have 0.15 to 0.4 of it, and some lie between.", "The hybrid's gaps of these glasses can miss those of real films by about 2 eV either way. Silica's is 9.9 eV against a measured 8.9 (Afanas'ev and Stesmans, 2000).", "The quick quench leaves defects in some films, such as molecules of water, or silicon with under four anions."], "against_photoemission": "This very pair wasn't compared. In the check's ZrO₂ on monolayer MoS₂, the barrier for holes is 1.51 eV below one group's measured value. In the check's ZrO₂ on multilayer MoS₂, the barrier for holes is 0.23 eV above one group's measured value. Those two groups' measurements conflict by about 1.7 eV, once the calculated change with thickness is allowed for. This design may miss by another amount.", "this_stack": {"electron_barrier_ev": 2.969, "hole_barrier_ev": 0.719, "r2scan_gap_at_one_k_point_ev": 1.881}, "mean_of_all_stacks": {"electron_barrier_ev": 2.941, "hole_barrier_ev": 0.747, "percent_with_a_gap": 100.0}, "partly_crystallised": true, "strongest_bragg_peak_of_the_cations": 0.596, "closest_pair_across_without_hydrogen": {"atoms": "S–O", "angstrom": 2.8}, "hydrogens_on_no_anion": 0, "oxygens_with_two_or_more_hydrogens": 0, "quench_ps": 14.1, "structure_from_learned_potential": {"lattice_angstrom": [[11.0, 0.0, 0.0], [-5.5, 9.526, 0.0], [0.0, 0.0, 24.687]], "sites_fractional": [["Mo", 0.1555, 0.6443, 0.0699], ["S", 0.8236, 0.3092, 0.0054], ["S", 0.8209, 0.311, 0.1318], ["Mo", 0.3227, 0.9768, 0.0689], ["S", 0.9919, 0.646, 0.006], ["S", 0.9875, 0.6431, 0.1323], ["Mo", 0.1561, 0.1429, 0.0698], ["S", 0.8242, 0.8122, 0.0064], ["S", 0.8214, 0.8074, 0.1327], ["Mo", 0.3225, 0.4767, 0.0689], ["S", 0.9859, 0.1396, 0.0088], ["S", 0.9889, 0.1434, 0.1331], ["Mo", 0.4885, 0.8099, 0.0691], ["S", 0.1548, 0.4775, 0.0069], ["S", 0.1563, 0.4775, 0.1326], ["Mo", 0.488, 0.3082, 0.067], ["S", 0.1556, 0.977, 0.0064], ["S", 0.1568, 0.9769, 0.1325], ["Mo", 0.6559, 0.644, 0.0678], ["S", 0.32, 0.3092, 0.0056], ["S", 0.3251, 0.3112, 0.1315], ["Mo", 0.8203, 0.9747, 0.0707], ["S", 0.4878, 0.6435, 0.0054], ["S", 0.4899, 0.6436, 0.1316], ["Mo", 0.6557, 0.1436, 0.0686], ["S", 0.3217, 0.8095, 0.0063], ["S", 0.3232, 0.8114, 0.1323], ["Mo", 0.8247, 0.477, 0.0675], ["S", 0.4888, 0.1416, 0.005], ["S", 0.4895, 0.1449, 0.1311], ["Mo", 0.9894, 0.8102, 0.0695], ["S", 0.6568, 0.4774, 0.0039], ["S", 0.6557, 0.4745, 0.1275], ["Mo", 0.9879, 0.3099, 0.07], ["S", 0.6562, 0.9759, 0.0067], ["S", 0.6536, 0.9771, 0.1324], ["Zr", 0.3552, 0.487, 0.793], ["O", 0.0535, 0.0003, 0.6782], ["O", 0.4724, 0.0828, 0.83], ["O", 0.0541, 0.1236, 0.5727], ["O", 0.9105, 0.0504, 0.4695], ["Dy", 0.9401, 0.9485, 0.3921], ["Dy", 0.3094, 0.7545, 0.4079], ["Dy", 0.3803, 0.6598, 0.5467], ["O", 0.2852, 0.3746, 0.6091], ["O", 0.5923, 0.705, 0.4827], ["Dy", 0.193, 0.6027, 0.6792], ["O", 0.2075, 0.2631, 0.7853], ["O", 0.711, 0.8969, 0.4042], ["O", 0.2918, 0.5071, 0.4848], ["O", 0.8705, 0.4375, 0.4302], ["Dy", 0.4154, 0.989, 0.5155], ["O", 0.7883, 0.1027, 0.8743], ["Zr", 0.8778, 0.2814, 0.7044], ["O", 0.1495, 0.5369, 0.5852], ["O", 0.5404, 0.0948, 0.6347], ["Dy", 0.6813, 0.5072, 0.8202], ["O", 0.6415, 0.5318, 0.2439], ["Zr", 0.9885, 0.8123, 0.8203], ["O", 0.0484, 0.6785, 0.6446], ["O", 0.0905, 0.3568, 0.6778], ["Zr", 0.1916, 0.323, 0.3332], ["O", 0.1357, 0.7237, 0.4792], ["O", 0.1352, 0.7465, 0.8068], ["O", 0.4214, 0.6825, 0.6381], ["Dy", 0.3563, 0.8495, 0.7824], ["O", 0.5392, 0.5626, 0.5652], ["O", 0.7971, 0.8733, 0.2996], ["O", 0.88, 0.9227, 0.8077], ["O", 0.3712, 0.3683, 0.3738], ["Dy", 0.9161, 0.2466, 0.4531], ["Zr", 0.9678, 0.6595, 0.4313], ["Dy", 0.3158, 0.1547, 0.4086], ["O", 0.7827, 0.3513, 0.6504], ["Zr", 0.4409, 0.5016, 0.4453], ["O", 0.7955, 0.8697, 0.5491], ["O", 0.6516, 0.4147, 0.7389], ["O", 0.9352, 0.3092, 0.5371], ["O", 0.8763, 0.6599, 0.8678], ["O", 0.3028, 0.6319, 0.7602], ["Zr", 0.5654, 0.095, 0.3662], ["O", 0.0614, 0.3864, 0.2845], ["O", 0.7167, 0.6983, 0.666], ["O", 0.9556, 0.7677, 0.3653], ["O", 0.848, 0.6894, 0.7612], ["O", 0.5891, 0.9127, 0.8], ["O", 0.8558, 0.5533, 0.527], ["O", 0.1464, 0.0209, 0.8434], ["Zr", 0.6822, 0.919, 0.4896], ["O", 0.3892, 0.9962, 0.4207], ["Dy", 0.7098, 0.8027, 0.7545], ["Dy", 0.8265, 0.6764, 0.294], ["O", 0.874, 0.1635, 0.6342], ["O", 0.8049, 0.4718, 0.3143], ["O", 0.3354, 0.8583, 0.6948], ["O", 0.5964, 0.9456, 0.5676], ["Zr", 0.0621, 0.6592, 0.5616], ["Zr", 0.9364, 0.4178, 0.3461], ["O", 0.6432, 0.6155, 0.3439], ["O", 0.4497, 0.3714, 0.8405], ["O", 0.1959, 0.4844, 0.8466], ["Dy", 0.8675, 0.9536, 0.6325], ["O", 0.7836, 0.2128, 0.3645], ["Zr", 0.6888, 0.166, 0.8164], ["Zr", 0.0408, 0.9779, 0.5173], ["Zr", 0.5915, 0.7714, 0.3485], ["O", 0.9768, 0.4918, 0.7298], ["Zr", 0.5418, 0.2444, 0.6889], ["Dy", 0.7269, 0.1989, 0.5796], ["O", 0.3418, 0.1622, 0.6442], ["O", 0.6871, 0.1172, 0.4767], ["O", 0.0053, 0.8206, 0.5724], ["O", 0.369, 0.1585, 0.7425], ["Zr", 0.5136, 0.5502, 0.6478], ["Zr", 0.3401, 0.1701, 0.8201], ["O", 0.4791, 0.1607, 0.3147], ["O", 0.9074, 0.2388, 0.7835], ["O", 0.2525, 0.0445, 0.544], ["O", 0.6648, 0.1686, 0.735], ["Dy", 0.2206, 0.2284, 0.6956], ["O", 0.3923, 0.454, 0.7144], ["Zr", 0.6771, 0.3564, 0.4697], ["O", 0.4911, 0.8872, 0.3423], ["O", 0.1247, 0.0048, 0.4437], ["Dy", 0.0156, 0.5077, 0.8158], ["O", 0.4131, 0.6314, 0.3848], ["Zr", 0.0761, 0.3148, 0.5939], ["O", 0.7795, 0.3684, 0.8358], ["Zr", 0.5123, 0.9014, 0.6474], ["O", 0.3405, 0.3711, 0.2703], ["O", 0.4483, 0.8253, 0.4798], ["O", 0.1213, 0.127, 0.3468], ["O", 0.6463, 0.5164, 0.4637], ["O", 0.5685, 0.2372, 0.5339], ["O", 0.0717, 0.35, 0.3872], ["O", 0.8914, 0.7838, 0.4678], ["Dy", 0.3919, 0.2784, 0.5657], ["Zr", 0.739, 0.6659, 0.5262], ["Dy", 0.0067, 0.1386, 0.8337], ["O", 0.2886, 0.8199, 0.5774], ["O", 0.6787, 0.9203, 0.6853], ["O", 0.0879, 0.6196, 0.3738], ["Dy", 0.5431, 0.3864, 0.3143], ["O", 0.5669, 0.2739, 0.4052], ["Dy", 0.1975, 0.9369, 0.6334], ["O", 0.1153, 0.2685, 0.9024], ["O", 0.5701, 0.4023, 0.6351], ["O", 0.5624, 0.6282, 0.802], ["Dy", 0.8265, 0.5655, 0.687], ["O", 0.3726, 0.3028, 0.4764], ["H", 0.0687, 0.4065, 0.2463], ["H", 0.3448, 0.384, 0.2317], ["H", 0.6428, 0.498, 0.2079], ["H", 0.8275, 0.9509, 0.275], ["H", 0.0717, 0.2718, 0.9356], ["H", 0.6071, 0.8901, 0.8359], ["H", 0.7605, 0.0819, 0.9117], ["H", 0.1705, 0.4072, 0.8751]]}, "structure_after_r2scan": {"lattice_angstrom": [[11.0, 0.0, 0.0], [-5.5, 9.526, 0.0], [0.0, 0.0, 24.687]], "sites_fractional": [["Mo", 0.1297, 0.5963, 0.0631], ["S", 0.7973, 0.2622, 0.9982], ["S", 0.7957, 0.2619, 0.125], ["Mo", 0.2965, 0.9287, 0.0616], ["S", 0.9645, 0.5957, 0.9986], ["S", 0.9614, 0.5951, 0.1255], ["Mo", 0.1295, 0.0952, 0.0616], ["S", 0.7965, 0.7623, 0.9983], ["S", 0.7958, 0.7606, 0.1253], ["Mo", 0.2964, 0.4283, 0.0618], ["S", 0.9612, 0.093, 0.9993], ["S", 0.9631, 0.0948, 0.1255], ["Mo", 0.4624, 0.7612, 0.0619], ["S", 0.1301, 0.4316, 0.0002], ["S", 0.1299, 0.4282, 0.1258], ["Mo", 0.462, 0.261, 0.0609], ["S", 0.1294, 0.9283, 0.9982], ["S", 0.1297, 0.9285, 0.1248], ["Mo", 0.6295, 0.5952, 0.0614], ["S", 0.2949, 0.2617, 0.9978], ["S", 0.2968, 0.2615, 0.1248], ["Mo", 0.7958, 0.9277, 0.0625], ["S", 0.4623, 0.5948, 0.9983], ["S", 0.4635, 0.5948, 0.1251], ["Mo", 0.6298, 0.0956, 0.0614], ["S", 0.2955, 0.761, 0.9988], ["S", 0.2974, 0.7634, 0.1256], ["Mo", 0.7971, 0.4284, 0.0613], ["S", 0.4627, 0.0945, 0.9977], ["S", 0.4632, 0.0958, 0.1245], ["Mo", 0.9627, 0.7617, 0.0617], ["S", 0.6301, 0.4287, 0.9976], ["S", 0.629, 0.4268, 0.1232], ["Mo", 0.9628, 0.2616, 0.0622], ["S", 0.6295, 0.9278, 0.9987], ["S", 0.6289, 0.9288, 0.1251], ["Zr", 0.3696, 0.5068, 0.7954], ["O", 0.0664, 0.0214, 0.6825], ["O", 0.485, 0.0955, 0.8318], ["O", 0.0634, 0.1422, 0.5762], ["O", 0.9052, 0.0631, 0.4736], ["Dy", 0.9425, 0.9634, 0.3976], ["Dy", 0.3057, 0.7702, 0.4105], ["Dy", 0.3873, 0.664, 0.5475], ["O", 0.298, 0.393, 0.6132], ["O", 0.5993, 0.7198, 0.4863], ["Dy", 0.2044, 0.6196, 0.6826], ["O", 0.225, 0.2827, 0.7882], ["O", 0.7102, 0.9068, 0.4066], ["O", 0.3155, 0.4934, 0.4911], ["O", 0.8588, 0.439, 0.4333], ["Dy", 0.4254, 0.0046, 0.5177], ["O", 0.8099, 0.1232, 0.879], ["Zr", 0.8904, 0.2988, 0.7081], ["O", 0.1622, 0.5545, 0.5862], ["O", 0.553, 0.1113, 0.6387], ["Dy", 0.6968, 0.5201, 0.821], ["O", 0.6454, 0.54, 0.2421], ["Zr", 0.0071, 0.8303, 0.8206], ["O", 0.0608, 0.6934, 0.6486], ["O", 0.1042, 0.3775, 0.6808], ["Zr", 0.1892, 0.3356, 0.3373], ["O", 0.1346, 0.7352, 0.481], ["O", 0.1552, 0.774, 0.8018], ["O", 0.4326, 0.6966, 0.6382], ["Dy", 0.3761, 0.8747, 0.7812], ["O", 0.5536, 0.5715, 0.567], ["O", 0.7929, 0.8835, 0.3023], ["O", 0.8894, 0.9316, 0.8145], ["O", 0.3718, 0.3798, 0.376], ["Dy", 0.9109, 0.2602, 0.4562], ["Zr", 0.9547, 0.6617, 0.4372], ["Dy", 0.3225, 0.1673, 0.4065], ["O", 0.7933, 0.3683, 0.654], ["Zr", 0.4673, 0.5245, 0.4441], ["O", 0.8014, 0.8849, 0.554], ["O", 0.6659, 0.4314, 0.7421], ["O", 0.9447, 0.3225, 0.5399], ["O", 0.9161, 0.6599, 0.8643], ["O", 0.3237, 0.6543, 0.7627], ["Zr", 0.5651, 0.1061, 0.3636], ["O", 0.0602, 0.3999, 0.2879], ["O", 0.7299, 0.7151, 0.6684], ["O", 0.9432, 0.7734, 0.3715], ["O", 0.8593, 0.7072, 0.7635], ["O", 0.6034, 0.9259, 0.8038], ["O", 0.8698, 0.5793, 0.5333], ["O", 0.1609, 0.0378, 0.8451], ["Zr", 0.6872, 0.9346, 0.4925], ["O", 0.3939, 0.0111, 0.4216], ["Dy", 0.7228, 0.8176, 0.7574], ["Dy", 0.8195, 0.6867, 0.2994], ["O", 0.8855, 0.1816, 0.6382], ["O", 0.801, 0.4828, 0.3158], ["O", 0.3463, 0.8735, 0.6946], ["O", 0.6048, 0.9671, 0.5679], ["Zr", 0.0756, 0.681, 0.5648], ["Zr", 0.9313, 0.4287, 0.3489], ["O", 0.6307, 0.6208, 0.3446], ["O", 0.4672, 0.3859, 0.8436], ["O", 0.2008, 0.4986, 0.849], ["Dy", 0.8784, 0.9715, 0.6362], ["O", 0.781, 0.22, 0.362], ["Zr", 0.703, 0.1761, 0.8189], ["Zr", 0.053, 0.9987, 0.5219], ["Zr", 0.5894, 0.7867, 0.3505], ["O", 0.9874, 0.5075, 0.735], ["Zr", 0.5537, 0.2599, 0.6914], ["Dy", 0.7386, 0.2219, 0.5833], ["O", 0.3545, 0.1811, 0.6459], ["O", 0.6822, 0.1265, 0.4757], ["O", 0.0226, 0.8454, 0.578], ["O", 0.3801, 0.1709, 0.7443], ["Zr", 0.5266, 0.568, 0.6501], ["Zr", 0.3565, 0.1864, 0.8221], ["O", 0.4689, 0.163, 0.3122], ["O", 0.9119, 0.235, 0.7833], ["O", 0.2656, 0.0674, 0.5449], ["O", 0.6748, 0.1852, 0.7383], ["Dy", 0.2342, 0.2482, 0.6975], ["O", 0.4093, 0.4739, 0.7177], ["Zr", 0.6533, 0.3605, 0.4681], ["O", 0.4863, 0.8958, 0.3424], ["O", 0.1339, 0.0465, 0.4475], ["Dy", 0.0251, 0.5399, 0.8215], ["O", 0.415, 0.6474, 0.3906], ["Zr", 0.0868, 0.3328, 0.5972], ["O", 0.7917, 0.3779, 0.8377], ["Zr", 0.5223, 0.9162, 0.6471], ["O", 0.3375, 0.3825, 0.2725], ["O", 0.4416, 0.8286, 0.4826], ["O", 0.119, 0.1387, 0.3479], ["O", 0.6886, 0.5559, 0.4587], ["O", 0.5791, 0.2517, 0.5383], ["O", 0.0686, 0.362, 0.3906], ["O", 0.9099, 0.8121, 0.4735], ["Dy", 0.4063, 0.299, 0.5681], ["Zr", 0.7522, 0.6861, 0.5301], ["Dy", 0.0218, 0.1524, 0.8338], ["O", 0.2982, 0.8402, 0.58], ["O", 0.6851, 0.9324, 0.6875], ["O", 0.0789, 0.6277, 0.3786], ["Dy", 0.5386, 0.3919, 0.3129], ["O", 0.5742, 0.2903, 0.3966], ["Dy", 0.2109, 0.9546, 0.6376], ["O", 0.1082, 0.2715, 0.9088], ["O", 0.5826, 0.4193, 0.6391], ["O", 0.5774, 0.645, 0.8065], ["Dy", 0.8387, 0.5819, 0.6884], ["O", 0.4386, 0.3281, 0.4741], ["H", 0.0649, 0.4142, 0.2493], ["H", 0.3424, 0.4058, 0.2348], ["H", 0.6595, 0.5016, 0.2092], ["H", 0.828, 0.9691, 0.2818], ["H", 0.0241, 0.2658, 0.9235], ["H", 0.6071, 0.8854, 0.8381], ["H", 0.7657, 0.0531, 0.9069], ["H", 0.1757, 0.4248, 0.8773]]}, "definitions": "The barrier for holes is the channel's valence edge less the insulator's, and that for electrons is the insulator's conduction edge less the channel's. By our own rule, the glass's valence edge passes over one filled level for every 20 anions, which in oxides usually puts it 0.2 to 0.7 eV under the highest, and with nitrogen can put it further. Its conduction edge passes over up to as many empty levels that are spread over fewer than ten atoms.", "run_times": ["r²SCAN and HSE06 on the channel in our DFT code, 2 runs (3 to 12 atoms): 8 to 30 s each on 16 vCPUs (AMD EPYC, Intel Xeon).", "melt, quench and vibrations of the glass with PET-MAD, 6 runs (99 atoms): 1,645 to 2,192 s each on 4 vCPUs (AMD EPYC).", "r²SCAN relaxation of the glass in our DFT code, 6 runs (99 atoms): 100 to 491 s each on 16 vCPUs (AMD EPYC, Intel Xeon).", "levels of the glass in our DFT code, once with HSE06 and twice with dielectric-dependent PBE0, 6 runs (99 atoms): 226 to 477 s each on 16 vCPUs (AMD EPYC, Intel Xeon).", "melt and quench of the film with PET-MAD, 16 runs (122 atoms): 630 to 2,782 s each on 4 vCPUs (AMD EPYC, Intel Xeon).", "relaxation of the sheet on the film with PET-MAD and D3, 16 runs (158 atoms): 476 to 1,164 s each on 4 vCPUs (AMD EPYC).", "r²SCAN+rVV10 relaxation of the stack in our DFT code, 16 runs (158 atoms): 69 to 206 s each on 16 vCPUs (AMD EPYC, Intel Xeon)."]}